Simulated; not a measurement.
{"formula": "Ca3(AsO4)2", "space_group": "C2/m", "property": "orbital make-up of the electronic states", "method": {"name": "r²SCAN, with Löwdin's projections of the states", "program": "our DFT code", "known_error": "In our tests on 61 crystals, our DFT code and VASP agreed within 0.05 eV on a centre and 1 point on a share nine times in ten, but another choice of orbitals often changes a share by 10 to 60% of itself, and typically moves a centre by 0.1 eV, or by 0.3 for an early metal's d and 0.7 for a metal's p."}, "notes": ["Our DFT code projects the states on free atoms' orbitals, made orthogonal by Löwdin's method, and our own script averages over energy, so counts and shares are approximate.", "A shell's centre is the mean energy of the middle 80% of its filled states, over all its element's atoms, and its marks are the means around their 10% and 90% points. Its count includes its share of the bonds, so a formally empty shell has one too.", "What a shell has below the lowest energy that is counted, as in the 2s bands of N, O and F, is left out, so its count can be short.", "Energies are from the valence-band top, and states are counted down to −12 eV, or −17 for As 4s. A shell may have gaps between its marks, so its centre is a mean and needn't be a level. Weight in a distant band can pull a mark far out, and the centre too.", "The shares of the highest filled and the lowest empty state are means over any states that are degenerate with them. Those within 0.3 eV can differ, since a flatter band nearby can outweigh that state.", "The empty d shell of Ca is projected on for the shares, and not for the counts.", "The d shell of Ca is wide enough to take in part of the neighbours' states, so its weight in the filled states can be too high.", "The remaining notes are on the crystal's structure and ground state.", "The gap in r²SCAN is typically 20 to 30% too narrow, by our tests."], "caution": "Some of these results are doubtful; see the notes after them.", "structure": {"cell": {"a": 9.881, "b": 6.742, "c": 5.748, "beta": 113.12}, "sites": [["Ca", "2a", 0, 0, 0], ["Ca", "4h", 0, 0.2731, 0.5], ["As", "4i", 0.3154, 0, 0.8696], ["O", "4i", 0.1254, 0, 0.7336], ["O", "4i", 0.3602, 0, 0.1852], ["O", "8j", 0.1302, 0.292, 0.2328]], "relaxed_in": "r²SCAN", "starting_structure": "a calculated one from the Alexandria database"}, "values": {"filled_shells": {"As 4s": {"electrons_per_atom": 0.5, "centre_eV": -7.95, "lower_mark_eV": -8.1, "upper_mark_eV": -7.8}, "As 4p": {"electrons_per_atom": 1.2, "centre_eV": -4.42, "lower_mark_eV": -4.9, "upper_mark_eV": -3.1}, "O 2p": {"electrons_per_atom": 5.1, "centre_eV": -2.07, "lower_mark_eV": -5.1, "upper_mark_eV": -0.4}}, "shares_within_0.3_eV_of_the_valence_band_top_percent": {"O 2p": 97, "Ca 3d": 1, "the rest": 1}, "shares_within_0.3_eV_of_the_conduction_band_bottom_percent": {"As 4s": 17, "O 2p": 17, "Ca 3d": 9, "As 4p": 1, "the rest": 56}, "shares_of_the_highest_filled_state_percent": {"O 2p": 98, "Ca 3d": 1, "the rest": 1}, "shares_of_the_lowest_empty_state_percent": {"As 4s": 16, "O 2p": 15, "Ca 3d": 7, "the rest": 62}}, "ground_state": {"method": "r²SCAN", "program": "our DFT code", "energy_above_hull_meV_per_atom": 54, "magnetic_order": "none"}, "notes_on_the_results": {"notes": ["The rest of the states lies in shells that aren't named, such as most elements' outer s, or in no orbital, as between the atoms. At the conduction-band bottom it is so large that the named shells are a poor description. Most metals' empty p shells aren't projected on, so their neighbours' counts and shares take in part of that weight.", "The remaining notes are on the crystal's structure and ground state.", "The crystal lies 54 meV per atom above another structure of this formula, one from the Materials Project in space group R3."]}, "run_times": {"this_property": ["Our DFT code, r²SCAN single point with density of states, 2 runs (13 atoms, 5×5×5 k-mesh, 1,100-point k-mesh for the density of states): 19 to 20 s each on 16 vCPUs (AMD EPYC).", "Of these, the runs added for the analysis of the shells (methods run: r²SCAN) used 5.1 vCPU-minutes.", "Of these, the runs added for the analysis of the band edges (methods run: r²SCAN) used 5.3 vCPU-minutes.", "A calculation may also rest on runs that weren't added for it."]}}